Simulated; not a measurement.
{"series": "N going under tetragonal MoSi₂(112)", "what_changes": "the coverage", "about": "These values are gathered from the members' own records, and the series may have further members that aren't given here. A pair of members is compared in the methods that have both. The methods disagree on it if two put it in opposite orders, each by more than any stated margin, and it's otherwise too close to tell if one is within that margin. Signs are counted likewise. A percentage is null where the mean size is within the margin. Agreement between methods doesn't show that they're right.", "quantities": [{"quantity": "the shallow state's energy over that on the face, in eV", "methods_and_checks": ["Plane-wave PAW DFT in VASP 6.6.1, with its usual datasets at 450 eV. rev-vdW-DF2 made the structures, from the proposals of the learned potential PET-MAD. RPBE, BEEF-vdW and r²SCAN+rVV10 are single points on those, with all lengths scaled to each one's own lattice. The face is an ideal one, in a small cell with no other defect, and energies are electronic unless they say otherwise. The shallow zone is the first 2 to 3 Å under the face, and the deep one the next as many. The values are for one atom going under, while any others stay on the face. Our check against measurements, mostly quoted ones, had only lone atoms in pure metals, with no halogen and only two on a lattice site. It added the interstitials' zero-point energies. For the deepest H's energy against the enthalpy of solution in the bulk, in 14 cases (H), rev-vdW-DF2 was off by a mean 0.11 eV (24% of their mean size), and by 21% in the changes between them, which met our mark. The first figure is 42% in RPBE, 52% in BEEF-vdW and 23% in r²SCAN+rVV10. For the face's state against the deepest, beside the enthalpy of segregation, in 15 cases (C, S, Si and H), rev-vdW-DF2 was off by a mean 0.29 eV (23% of their mean size), and by 56% in the changes between them, which missed our mark. The first figure is 25% in RPBE, 25% in BEEF-vdW and 30% in r²SCAN+rVV10. Those on a lattice site were off by 0.70 eV (50%) and 0.75 eV (79%), against measurements that we had marked beforehand as weak. For the barriers against measured ones, most of which are of diffusion in the bulk and were set beside the inner hop's, in 15 cases (C, H, N and O), rev-vdW-DF2 was off by a mean 0.24 eV (18% of their mean size), and by 34% in the changes between them, which missed our mark. The first figure is 17% in RPBE, 19% in BEEF-vdW and 19% in r²SCAN+rVV10."], "members": [{"member": "1.2 on each nm²", "rev-vdW-DF2": 1.8, "RPBE": 1.98, "BEEF-vdW": 1.94, "r²SCAN+rVV10": 2.03}, {"member": "4.8 on each nm²", "rev-vdW-DF2": 1.55, "RPBE": 1.69, "BEEF-vdW": 1.64, "r²SCAN+rVV10": 1.72}], "agreement": {"margin": 0.05, "all methods": {"on_each_member's_sign": {"agree": 2, "disagree": 0}, "on_each_pair's_order": {"agree": 1, "disagree": 0}}, "RPBE against rev-vdW-DF2": {"on_each_member's_sign": {"agree": 2, "disagree": 0}, "on_each_pair's_order": {"agree": 1, "disagree": 0}, "mean_difference": 0.16, "mean_absolute_difference_as_percent_of_the_mean_size": 9.6, "mean_absolute_difference_in_changes_between_members_as_percent_of_their_mean_size": 16.0}, "BEEF-vdW against rev-vdW-DF2": {"on_each_member's_sign": {"agree": 2, "disagree": 0}, "on_each_pair's_order": {"agree": 1, "disagree": 0}, "mean_difference": 0.115, "mean_absolute_difference_as_percent_of_the_mean_size": 6.9, "mean_absolute_difference_in_changes_between_members_as_percent_of_their_mean_size": 20.0}, "r²SCAN+rVV10 against rev-vdW-DF2": {"on_each_member's_sign": {"agree": 2, "disagree": 0}, "on_each_pair's_order": {"agree": 1, "disagree": 0}, "mean_difference": 0.2, "mean_absolute_difference_as_percent_of_the_mean_size": 11.9, "mean_absolute_difference_in_changes_between_members_as_percent_of_their_mean_size": 24.0}}}, {"quantity": "the deep state's energy over that on the face, in eV", "methods_and_checks": ["Plane-wave PAW DFT in VASP 6.6.1, with its usual datasets at 450 eV. rev-vdW-DF2 made the structures, from the proposals of the learned potential PET-MAD. RPBE, BEEF-vdW and r²SCAN+rVV10 are single points on those, with all lengths scaled to each one's own lattice. The face is an ideal one, in a small cell with no other defect, and energies are electronic unless they say otherwise. The shallow zone is the first 2 to 3 Å under the face, and the deep one the next as many. The values are for one atom going under, while any others stay on the face. Our check against measurements, mostly quoted ones, had only lone atoms in pure metals, with no halogen and only two on a lattice site. It added the interstitials' zero-point energies. For the deepest H's energy against the enthalpy of solution in the bulk, in 14 cases (H), rev-vdW-DF2 was off by a mean 0.11 eV (24% of their mean size), and by 21% in the changes between them, which met our mark. The first figure is 42% in RPBE, 52% in BEEF-vdW and 23% in r²SCAN+rVV10. For the face's state against the deepest, beside the enthalpy of segregation, in 15 cases (C, S, Si and H), rev-vdW-DF2 was off by a mean 0.29 eV (23% of their mean size), and by 56% in the changes between them, which missed our mark. The first figure is 25% in RPBE, 25% in BEEF-vdW and 30% in r²SCAN+rVV10. Those on a lattice site were off by 0.70 eV (50%) and 0.75 eV (79%), against measurements that we had marked beforehand as weak. For the barriers against measured ones, most of which are of diffusion in the bulk and were set beside the inner hop's, in 15 cases (C, H, N and O), rev-vdW-DF2 was off by a mean 0.24 eV (18% of their mean size), and by 34% in the changes between them, which missed our mark. The first figure is 17% in RPBE, 19% in BEEF-vdW and 19% in r²SCAN+rVV10."], "members": [{"member": "1.2 on each nm²", "rev-vdW-DF2": 2.72, "RPBE": 2.93, "BEEF-vdW": 3.0, "r²SCAN+rVV10": 3.11}, {"member": "4.8 on each nm²", "rev-vdW-DF2": 2.64, "RPBE": 2.83, "BEEF-vdW": 2.89, "r²SCAN+rVV10": 3.1}], "agreement": {"margin": 0.05, "all methods": {"on_each_member's_sign": {"agree": 2, "disagree": 0}, "on_each_pair's_order": {"agree": 0, "disagree": 0, "too_close_to_tell": 1}}, "RPBE against rev-vdW-DF2": {"on_each_member's_sign": {"agree": 2, "disagree": 0}, "on_each_pair's_order": {"agree": 1, "disagree": 0}, "mean_difference": 0.2, "mean_absolute_difference_as_percent_of_the_mean_size": 7.5, "mean_absolute_difference_in_changes_between_members_as_percent_of_their_mean_size": 25.0}, "BEEF-vdW against rev-vdW-DF2": {"on_each_member's_sign": {"agree": 2, "disagree": 0}, "on_each_pair's_order": {"agree": 1, "disagree": 0}, "mean_difference": 0.265, "mean_absolute_difference_as_percent_of_the_mean_size": 9.9, "mean_absolute_difference_in_changes_between_members_as_percent_of_their_mean_size": 37.5}, "r²SCAN+rVV10 against rev-vdW-DF2": {"on_each_member's_sign": {"agree": 2, "disagree": 0}, "on_each_pair's_order": {"agree": 0, "disagree": 0, "too_close_to_tell": 1}, "mean_difference": 0.425, "mean_absolute_difference_as_percent_of_the_mean_size": 15.9, "mean_absolute_difference_in_changes_between_members_as_percent_of_their_mean_size": 87.5}}}, {"quantity": "the barrier from the face to the shallow state, in eV", "methods_and_checks": ["Plane-wave PAW DFT in VASP 6.6.1, with its usual datasets at 450 eV. rev-vdW-DF2 made the structures, from the proposals of the learned potential PET-MAD. RPBE, BEEF-vdW and r²SCAN+rVV10 are single points on those, with all lengths scaled to each one's own lattice. The face is an ideal one, in a small cell with no other defect, and energies are electronic unless they say otherwise. The shallow zone is the first 2 to 3 Å under the face, and the deep one the next as many. The values are for one atom going under, while any others stay on the face. Our check against measurements, mostly quoted ones, had only lone atoms in pure metals, with no halogen and only two on a lattice site. It added the interstitials' zero-point energies. For the deepest H's energy against the enthalpy of solution in the bulk, in 14 cases (H), rev-vdW-DF2 was off by a mean 0.11 eV (24% of their mean size), and by 21% in the changes between them, which met our mark. The first figure is 42% in RPBE, 52% in BEEF-vdW and 23% in r²SCAN+rVV10. For the face's state against the deepest, beside the enthalpy of segregation, in 15 cases (C, S, Si and H), rev-vdW-DF2 was off by a mean 0.29 eV (23% of their mean size), and by 56% in the changes between them, which missed our mark. The first figure is 25% in RPBE, 25% in BEEF-vdW and 30% in r²SCAN+rVV10. Those on a lattice site were off by 0.70 eV (50%) and 0.75 eV (79%), against measurements that we had marked beforehand as weak. For the barriers against measured ones, most of which are of diffusion in the bulk and were set beside the inner hop's, in 15 cases (C, H, N and O), rev-vdW-DF2 was off by a mean 0.24 eV (18% of their mean size), and by 34% in the changes between them, which missed our mark. The first figure is 17% in RPBE, 19% in BEEF-vdW and 19% in r²SCAN+rVV10."], "members": [{"member": "1.2 on each nm²", "rev-vdW-DF2": 2.24, "RPBE": 2.31, "BEEF-vdW": 2.27, "r²SCAN+rVV10": 2.45}, {"member": "4.8 on each nm²", "rev-vdW-DF2": 2.02, "RPBE": 2.09, "BEEF-vdW": 2.02, "r²SCAN+rVV10": 2.17}], "agreement": {"margin": 0.05, "all methods": {"on_each_member's_sign": {"agree": 2, "disagree": 0}, "on_each_pair's_order": {"agree": 1, "disagree": 0}}, "RPBE against rev-vdW-DF2": {"on_each_member's_sign": {"agree": 2, "disagree": 0}, "on_each_pair's_order": {"agree": 1, "disagree": 0}, "mean_difference": 0.07, "mean_absolute_difference_as_percent_of_the_mean_size": 3.3, "mean_absolute_difference_in_changes_between_members_as_percent_of_their_mean_size": 0.0}, "BEEF-vdW against rev-vdW-DF2": {"on_each_member's_sign": {"agree": 2, "disagree": 0}, "on_each_pair's_order": {"agree": 1, "disagree": 0}, "mean_difference": 0.015, "mean_absolute_difference_as_percent_of_the_mean_size": 0.7, "mean_absolute_difference_in_changes_between_members_as_percent_of_their_mean_size": 13.6}, "r²SCAN+rVV10 against rev-vdW-DF2": {"on_each_member's_sign": {"agree": 2, "disagree": 0}, "on_each_pair's_order": {"agree": 1, "disagree": 0}, "mean_difference": 0.18, "mean_absolute_difference_as_percent_of_the_mean_size": 8.5, "mean_absolute_difference_in_changes_between_members_as_percent_of_their_mean_size": 27.3}}}]}